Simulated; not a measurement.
{"formula": "AlGeO3", "space_group": "P-31m", "property": "point defect", "of": {"defect": "N on O's site"}, "method": {"name": "HSE06 supercell at one k-point, with the atoms held where r²SCAN left them after a search in PBEsol, and corrected for its size, with a higher spin's energy counted from its closed shell's by a second code", "program": "VASP 6.6.1, with our DFT code for the band gap and the permittivities, our DFT code for the energy of a higher spin against its closed shell, and pydefect 0.10.1 for the correction", "known_error": "Only two deep acceptors' levels were checked, which were 0.06 and 0.13 eV deeper than measured. None of those checks against measurement had a state whose energy was counted from its closed shell's by a second code, as one is here."}, "notes": ["Charges from +1 to −1 were calculated, in a supercell of 80 atoms whose images lie 9.6 Å apart. There, at one mean-value k-point, away from Γ, VASP relaxed nine defect structures with PBEsol, and then, with r²SCAN, the best at each charge that the defect held. A relaxation stops, often at its first step in the second functional, once it is predicted to gain under 4 meV more in the first or 8 meV in the second, and that gain is counted. One that runs out of steps may have up to 50 meV left. The size correction (after Kumagai and Oba) uses a static permittivity of 6.8 to 9.9 by axis.", "The remaining notes are on the crystal's structure and ground state.", "The gap in r²SCAN is typically 20 to 30% too narrow, by our tests."], "caution": "Some of these results are doubtful; see the notes after them.", "structure": {"cell": {"a": 4.822, "c": 5.785}, "sites": [["Al", "2c", "1/3", "2/3", 0], ["Ge", "2e", 0, 0, 0.2916], ["O", "6k", 0.3446, 0, 0.1798]], "relaxed_in": "r²SCAN", "starting_structure": "a calculated one from the Open Quantum Materials Database"}, "values": {"host_band_gap_eV": 5.04, "stable_charges": null, "transition_levels": [{"charges": "+1/0", "above_valence_band_eV": null, "below_conduction_band_eV": null}, {"charges": "0/-1", "above_valence_band_eV": 2.43, "below_conduction_band_eV": 2.6}]}, "ground_state": {"method": "r²SCAN", "program": "our DFT code", "energy_above_hull_meV_per_atom": 19, "magnetic_order": "none"}, "notes_on_the_results": {"notes": ["VASP then ran HSE06 on three of the defect's structures and on the perfect cell, with the atoms held. Those are the states that were stable in r²SCAN or might become so, and the hybrid hasn't tested any other charge. The valence-band top is the perfect cell's highest level, moved by r²SCAN's step from its k-point to the true top, and the gap of 5.0 eV is HSE06's by our DFT code.", "The level (0/−1) lies 2.43 eV above the valence-band top and 2.60 eV below the conduction-band bottom.", "At a charge of −1, it has 1 Ge at 1.75 Å and 2 Al at 1.86 Å, where O had 1 Ge at 1.78 Å and 2 Al at 1.89 Å. At a charge of 0, with one unpaired electron and 78% of the atoms' spin on one N, it has 1 Ge at 1.81 Å and 2 Al at 1.91 Å, where O had 1 Ge at 1.78 Å and 2 Al at 1.89 Å. At a charge of +1, with two unpaired electrons and 71% of the atoms' spin on one N, it has 1 Ge at 1.89 Å and 2 Al at 2.08 Å, where O had 1 Ge at 1.78 Å and 2 Al at 1.89 Å.", "Where a closed shell's last filled and first empty orbitals lay close in energy and were at least partly localised, our DFT code relaxed it in r²SCAN both without spin and as a triplet. For the charge of +1, where they lay 0.28 eV apart, the triplet was then relaxed in VASP too, and there it lies 0.43 eV lower than the closed shell, and so takes its place. Our DFT code then ran HSE06 on both spins, each held at its own structure in r²SCAN. The higher spin's energy is VASP's for the closed shell plus our DFT code's difference, and its atoms' spins are our DFT code's, by Hirshfeld's partition. In HSE06 the triplet at +1 is 0.64 eV lower than the closed shell, and takes its place. No state with opposed spins and no net moment was sought.", "Each charge's spin was chosen at a k-point that splits degenerate levels, and in PBEsol unless another came close there or a triplet was run as above, so a higher one may be the true one. Only the nearest neighbours are listed, so longer bonds may be left out.", "HSE06 often makes so wide a gap too narrow, by a few tenths of an eV or, in the widest, by over 2 eV, so levels may lie further from one edge or both than is given, and one just inside the true gap may be missed.", "With two or more holes, this defect may have a lower structure than the search found, since the atoms around it can then bond or move in more ways than were tried. So the values that this is likeliest to change aren't given, and the others are for the structures that were found."]}, "run_times": {"this_property": ["Our DFT code, r²SCAN single point (10 atoms, 81 k-points): 8 s on 4 vCPUs (AMD EPYC 7R43).", "Our DFT code, HSE06 single point with band energies (10 atoms, 4×4×4 k-mesh, bands at 1 k-point): 8 s on 16 vCPUs (AMD EPYC).", "Our DFT code, r²SCAN single point with band energies (10 atoms, 180 k-points, bands at 4 k-points): 6 s on 4 vCPUs (Intel Xeon 6975P-C).", "Our DFT code, r²SCAN DFPT Γ-point phonons, permittivity and Born charges with their ground state (10 atoms, 81 k-points, further k-points of its own for the field's response): 22 s on 4 vCPUs (AMD EPYC 9R45).", "pydefect, finite-size charge corrections, 13 runs: 2 to 3 s each on 4 vCPUs (AMD EPYC), summing to 34 s.", "Our DFT code, r²SCAN relaxation of a supercell's atoms, to compare its spins, 2 runs (80 atoms, 1 k-point): 75 s (3 steps) and 5.4 min (spin-polarised, 7 steps) on 4 vCPUs (Intel Xeon).", "Our DFT code, HSE06 single point of a supercell, to compare its spins, 2 runs (80 atoms, 1 k-point): 5.0 min and 8.2 min (spin-polarised) on 4 vCPUs (Intel Xeon).", "Its runs, timed or not, include those on the perfect crystal, and the semilocal search for the defect's structures."]}}